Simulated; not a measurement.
{"formula": "Ca2Zn7In", "space_group": "P-4m2", "property": "orbital make-up of the electronic states", "method": {"name": "r²SCAN, with Löwdin's projections of the states", "program": "our DFT code", "known_error": "In our tests on 61 crystals, our DFT code and VASP agreed within 0.05 eV on a centre and 1 point on a share nine times in ten, but another choice of orbitals often changes a share by 10 to 60% of itself, and typically moves a centre by 0.1 eV, or by 0.3 for an early metal's d and 0.7 for a metal's p."}, "notes": ["Our DFT code projects the states on free atoms' orbitals, made orthogonal by Löwdin's method, and our own script averages over energy, so counts and shares are approximate.", "A shell's centre is the mean energy of the middle 80% of its filled states, over all its element's atoms, and its marks are the means around their 10% and 90% points. Its count includes its share of the bonds, so a formally empty shell has one too.", "In our tests against measurement (in arXiv:1505.05245 and arXiv:2007.11150), r²SCAN put the d states of Zn and Cd 1.6 to 3.2 eV too high.", "Energies are from the Fermi level, and states are counted down to −17 eV. A shell may have gaps between its marks, so its centre is a mean and needn't be a level. Weight in a distant band can pull a mark far out, and the centre too.", "Densities of states are of both spins, and are converged to about 5%, except beside narrow peaks and in dips. Those at the Fermi level are averaged over about 0.1 eV, so beside a steep edge they take in its tail.", "The empty d shell of Ca is projected on for the shares, and not for the counts.", "The d shell of Ca is wide enough to take in part of the neighbours' states, so its weight at the Fermi level can be too high.", "These states are calculated without spin–orbit coupling, which would split In 5p."], "caution": "Some of these results are doubtful; see the notes after them.", "structure": {"cell": {"a": 4.231, "c": 10.879}, "sites": [["Ca", "2g", 0, 0.5, 0.2389], ["Zn", "1a", 0, 0, 0], ["Zn", "1b", 0.5, 0.5, 0], ["Zn", "1c", 0.5, 0.5, 0.5], ["Zn", "2g", 0, 0.5, 0.6492], ["Zn", "2g", 0, 0.5, 0.8741], ["In", "1d", 0, 0, 0.5]], "relaxed_in": "r²SCAN", "starting_structure": "a calculated one from the Alexandria database"}, "values": {"filled_shells": {"Zn 3d": {"electrons_per_atom": 10.0, "centre_eV": -7.46, "lower_mark_eV": -7.9, "upper_mark_eV": -6.9}, "In 5s": {"electrons_per_atom": 1.6, "centre_eV": -5.75, "lower_mark_eV": -8.8, "upper_mark_eV": -2.1}, "In 5p": {"electrons_per_atom": 3.5, "centre_eV": -2.74, "lower_mark_eV": -6.8, "upper_mark_eV": -0.5}}, "states_at_the_fermi_level_per_eV_per_atom": 0.42, "mean_states_per_eV_per_atom_in_ranges_from_the_fermi_level": {"−1.5 to 0 eV": 0.4, "−0.3 to 0 eV": 0.44, "0 to 0.3 eV": 0.4, "0 to 1.5 eV": 0.33}, "shares_at_the_fermi_level_percent": {"Ca 3d": 29, "In 5p": 13, "Zn 3d": 1, "In 5s": 1, "the rest": 55}, "states_at_the_fermi_level_per_eV_per_atom_of_its_element": {"Ca 3d": 0.61, "Zn 3d": 0.008, "In 5s": 0.045, "In 5p": 0.53}}, "ground_state": {"method": "r²SCAN", "program": "our DFT code", "energy_above_hull_meV_per_atom": 48, "magnetic_order": "none"}, "notes_on_the_results": {"notes": ["Within 1.5 eV of the Fermi level the density of states, per eV and atom and averaged over about 0.1 eV, is highest (0.47) at −0.50 eV. Within 1.5 eV of the Fermi level it is lowest (0.25) at the upper end of that range.", "The rest of the states lies in shells that aren't named, such as most elements' outer s, or in no orbital, as between the atoms. At the Fermi level it is so large that the named shells are a poor description. Most metals' empty p shells aren't projected on, so their neighbours' counts and shares take in part of that weight."]}, "run_times": {"this_property": ["Our DFT code, r²SCAN single point with density of states, 2 runs (10 atoms, 324 k-points, 1,536-point k-mesh for the density of states): 25 to 27 s each on 16 vCPUs (AMD EPYC).", "Of these, the runs added for the analysis of the shells (methods run: r²SCAN) used 6.7 vCPU-minutes.", "Of these, the runs added for the analysis of the Fermi level (methods run: r²SCAN) used 7.2 vCPU-minutes.", "A calculation may also rest on runs that weren't added for it."]}}